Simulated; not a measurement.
{"formula": "Sr7Pt3", "space_group": "Pnma", "property": "Bader charges", "method": {"name": "r²SCAN, with Bader's analysis of the density", "program": "our DFT code", "known_error": "In our tests on over 100 crystals, our DFT code's and VASP's mean charges of an element differed by 0.01 e in the median, and by about 0.3 e at most, in perchlorates, where our DFT code's match a calculation with all the electrons."}, "notes": ["Sites are numbered by element in the order of the structure's list, and are given only where an element's atoms differ by 0.05 e or more.", "A Bader charge is not an oxidation state: in a salt it's usually smaller, and in an alloy it also counts how the atoms share the space.", "Our own script averages the atoms' charges, and gives any maximum of the density on a bond between two like atoms of a non-metal or metalloid to those atoms.", "Electrons between the atoms, as in an electride, count as an atom's unless the density has a maximum there.", "The values leave out spin–orbit coupling."], "structure": {"cell": {"a": 7.981, "b": 24.361, "c": 7.176}, "sites": [["Sr", "4c", 0.1762, 0.25, 0.1497], ["Sr", "8d", 0.0447, 0.618, 0.6572], ["Sr", "8d", 0.1665, 0.5229, 0.1776], ["Sr", "8d", 0.1809, 0.6743, 0.1876], ["Pt", "4c", 0.02, 0.25, 0.5335], ["Pt", "8d", 0.1225, 0.0947, 0.9643]], "relaxed_in": "r²SCAN", "starting_structure": "a measured one from the Crystallography Open Database"}, "values": {"mean_charges_e": {"Sr": 1.09, "Pt": -2.55}, "charges_of_unlike_sites_e": {"Sr1": 1.1, "Sr2": 1.06, "Sr3": 1.02, "Sr4": 1.2}, "mean_basin_volumes_Å3": {"Sr": 26.7, "Pt": 53.9}}, "ground_state": {"method": "r²SCAN", "program": "our DFT code", "energy_above_hull_meV_per_atom": 0, "magnetic_order": "none"}, "run_times": {"this_property": ["Our DFT code, r²SCAN single point with Bader charges (40 atoms, 80 k-points): 70 s on 16 vCPUs (AMD EPYC)."]}}